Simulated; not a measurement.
{"formula": "NdAg2Ge2", "space_group": "I4/mmm", "property": "phonon spectrum", "method": {"name": "harmonic phonons by finite displacements in r²SCAN", "program": "Our DFT code for the forces and phonopy 4.13 for the interpolation, with our own scripts for the force constants and sums", "known_error": "In our tests on crystals that r²SCAN makes metals without moments, the entropy at 298 K was typically 2% from the measured one and at worst 13% too low (13 crystals), the highest optical frequency at Γ, without any longitudinal shift, typically 4% and at worst 14% (14), and the zone's boundary wasn't tested."}, "notes": ["The force constants are from frozen waves at 10 distinct wavevectors, on a superlattice that is at least 12 Å across.", "The electrons are smeared by 0.15 eV, which weakens any anomaly that comes from the Fermi surface.", "The sums over the modes are given whether or not the crystal survives to each temperature, and leave out anharmonicity, thermal expansion and the electrons' part.", "The sums also lack the part of the 4f electrons that are held in the core.", "The k-points can move a metal's low modes far: in our tests a denser mesh raised one by half in one metal, and made a large imaginary one real in another.", "An instability that the Fermi surface causes between the calculated wavevectors could be missed, as could a weak one to a uniform strain.", "The Debye temperature is that of a Debye spectrum with the same mean frequency, and can lie far from the usual one, which rests on the sound waves.", "The dispersion's lines are in the reciprocal axes of the conventional cell, and run from Γ up to the wave that doubles the primitive cell. A point with * is interpolated, which is least sure for the lowest branches, and can make a real mode imaginary.", "Wavevectors q are in the reciprocal axes of the conventional cell.", "Our tests of these vibrations against measurement had no crystal with a partly filled 4f shell in the core.", "The remaining notes are on the crystal's structure and ground state.", "Nd is calculated as trivalent, with its 4f electrons held in the core, so their moment and levels are left out. Its PAW file is pslibrary's, regenerated with an added f projector that was set by agreement with VASP."], "structure": {"cell": {"a": 4.285, "c": 11.049}, "sites": [["Nd", "2a", 0, 0, 0], ["Ag", "4d", 0, 0.5, 0.25], ["Ge", "4e", 0, 0, 0.39]], "relaxed_in": "r²SCAN", "starting_structure": "a calculated one from the Materials Project"}, "values": {"has_imaginary_modes": false, "highest_frequency_cm-1": 262, "optical_frequencies_at_gamma_cm-1": [67, 67, 90, 90, 97, 97, 151, 157, 157, 180, 180, 262], "frequencies_at_zone_boundary_cm-1": {"q = (0, 0, 1)": [51, 51, 59, 59, 84, 92, 92, 94, 101, 148, 153, 153, 178, 178, 251], "q = (1/2, 0, 1/2)": [54, 65, 69, 70, 82, 89, 95, 107, 118, 161, 167, 168, 175, 175, 256], "q = (1/2, 1/2, 0)": [63, 63, 76, 90, 91, 94, 99, 99, 123, 171, 172, 173, 175, 180, 260]}, "dispersion_cm-1": {"(ζ, 0, 0)": {"ζ = 0": [0, 0, 0, 67, 67, 90, 90, 97, 97, 151, 157, 157, 180, 180, 262], "ζ = 1/4*": [39, 44, 61, 72, 81, 85, 88, 96, 102, 155, 160, 165, 175, 178, 261], "ζ = 1/2": [56, 65, 67, 76, 76, 88, 97, 105, 117, 160, 167, 168, 175, 175, 258], "ζ = 3/4*": [52, 54, 65, 72, 88, 89, 99, 100, 110, 150, 159, 165, 176, 177, 253], "ζ = 1": [51, 51, 59, 59, 84, 92, 92, 94, 101, 148, 153, 153, 178, 178, 251]}, "(ζ, ζ, 0)": {"ζ = 0": [0, 0, 0, 67, 67, 90, 90, 97, 97, 151, 157, 157, 180, 180, 262], "ζ = 1/8*": [32, 32, 54, 70, 71, 85, 90, 97, 100, 153, 159, 161, 175, 180, 262], "ζ = 1/4": [54, 54, 76, 82, 82, 87, 95, 98, 101, 159, 164, 168, 169, 180, 261], "ζ = 3/8*": [62, 62, 78, 87, 88, 91, 99, 100, 117, 166, 168, 170, 177, 179, 260], "ζ = 1/2": [63, 63, 76, 90, 91, 94, 99, 99, 123, 171, 172, 173, 175, 180, 260]}, "(0, 0, ζ)": {"ζ = 0": [0, 0, 0, 67, 67, 90, 90, 97, 97, 151, 157, 157, 180, 180, 262], "ζ = 1/4*": [19, 19, 30, 67, 67, 91, 96, 97, 97, 151, 158, 158, 179, 179, 260], "ζ = 1/2": [35, 35, 57, 65, 65, 93, 97, 97, 103, 151, 157, 157, 178, 178, 256], "ζ = 3/4*": [46, 46, 62, 62, 77, 94, 94, 94, 103, 150, 155, 155, 178, 178, 252], "ζ = 1": [51, 51, 59, 59, 84, 92, 92, 94, 101, 148, 153, 153, 178, 178, 251]}}, "density_of_states": {"bin_width_cm-1": 20, "percent_of_modes": [0, 1, 7, 17, 25, 9, 1, 7, 26, 1, 0, 0, 6, 1]}, "mean_frequency_cm-1": 123, "mean_frequency_by_element_cm-1": {"Nd": 92, "Ag": 100, "Ge": 160}, "debye_temperature_of_the_mean_frequency_K": 235, "widest_gap_cm-1": 70, "branch_groups": [{"branches": 9, "range_cm-1": [0, 124], "kinetic_energy_percent": {"Ag": 53, "Nd": 32, "Ge": 15}}, {"branches": 5, "range_cm-1": [145, 181], "kinetic_energy_percent": {"Ge": 73, "Ag": 25}}, {"branches": 1, "range_cm-1": [251, 262], "kinetic_energy_percent": {"Ge": 97}}], "zero_point_energy_meV_per_atom": 22.8, "vibrational_free_energy_meV_per_atom": {"50 K": 22, "100 K": 16, "200 K": -10, "298 K": -47, "600 K": -205, "1000 K": -475}, "vibrational_entropy_J_per_K_mol_atoms": {"50 K": 6.1, "100 K": 16.8, "200 K": 31.6, "298 K": 41.1, "600 K": 58.2, "1000 K": 70.9}, "isochoric_heat_capacity_J_per_K_mol_atoms": {"50 K": 11.2, "100 K": 19.1, "200 K": 23.1, "298 K": 24.1, "600 K": 24.7, "1000 K": 24.9}, "isochoric_specific_heat_at_298_K_J_per_g_K": 0.238, "mean_on_site_force_constant_N_per_m": {"Nd": 77, "Ag": 75, "Ge": 125}, "rms_displacement_along_one_axis_at_298_K_Å": {"Nd": 0.087, "Ag": 0.104, "Ge": 0.091}, "rms_displacement_along_one_axis_at_0_K_Å": {"Nd": 0.037, "Ag": 0.043, "Ge": 0.042}, "rms_displacement_by_axis_at_298_K_Å": {"Nd": {"c": 0.094, "perpendicular to c": 0.084}, "Ag": {"c": 0.111, "perpendicular to c": 0.1}, "Ge": {"c": 0.082, "perpendicular to c": 0.096}}}, "ground_state": {"method": "r²SCAN", "program": "our DFT code", "energy_above_hull_meV_per_atom": 0, "magnetic_order_without_4f_moments": "none"}, "notes_on_the_results": {"notes": ["The zone's boundary is listed only where a wave doubles the cell. The softest mode there has 71% of its kinetic energy on Ag and 29% on Ge, and moves the atoms mostly perpendicular to c. Ag moves furthest."]}, "run_times": {"this_property": ["Our DFT code, r²SCAN single point (5 atoms, 1,024 k-points): 27 s on 4 vCPUs (Intel Xeon).", "Our DFT code, r²SCAN single point, 35 runs: from 27 s (5 atoms, 1,024 k-points) to 4.5 min (20 atoms, 256 k-points) on 16 vCPUs, summing to 66 min.", "phonopy, phonon spectrum and thermal properties from given force constants (5 atoms): 2 s on 4 vCPUs (AMD EPYC).", "phonopy, phonon density of states from given force constants (5 atoms): 3 s on 4 vCPUs (AMD EPYC).", "phonopy, phonon dispersion from given force constants (5 atoms): 2 s on 4 vCPUs (AMD EPYC).", "Together these used 18 vCPU-hours."]}}